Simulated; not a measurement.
{"formula": "Ca2BiInO6", "space_group": "R-3", "property": "band gap", "method": {"name": "HSE06, without phonons or spin–orbit coupling, but for the values that name the coupling", "program": "dft", "known_error": "In our tests on 31 oxides and halides of Zn, Cd, Ga, In, Ge, Sn or Sb, HSE06's gap was nearly always narrower than the measured one, by 0.55 eV on average."}, "notes": ["The change that spin–orbit coupling makes to the gap is from HSE06 made self-consistent with it.", "Coordinates of k are in the reciprocal axes of the conventional cell."], "structure": {"cell": {"a": 5.766, "c": 14.188}, "sites": [["Ca", "6c", 0, 0, 0.2281], ["Bi", "3a", 0, 0, 0], ["In", "3b", 0, 0, 0.5], ["O", "18f", 0.0183, 0.4055, 0.7549]], "relaxed_in": "r²SCAN", "starting_structure": "a calculated one, made by putting other elements into a structure from the Materials Project or the Crystallography Open Database and relaxing it with the learned potential PET-OMat"}, "values": {"band_gap_eV": 2.4, "gap_type": "indirect", "valence_top_at": "zone-boundary point k = (0, 0.5, 1)", "conduction_bottom_at": "Γ", "least_direct_gap_eV": 2.46, "least_direct_gap_at": "Γ", "band_gap_with_spin_orbit_eV": 2.42, "least_direct_gap_with_spin_orbit_eV": 2.46}, "ground_state": {"method": "r²SCAN", "program": "dft", "energy_above_hull_meV_per_atom": 43, "band_gap_eV": 1.72, "band_gap_with_spin_orbit_eV": 1.74, "magnetic_order": "none"}, "notes_on_the_results": {"notes": ["The remaining notes are on the crystal's structure and ground state.", "The crystal lies 43 meV per atom above another structure of this formula, one from Alexandria in space group P2_1/c."]}, "run_times": {"this_property": ["HSE06 single point (10 atoms, 4×4×4 k-mesh): 8 s on 16 vCPUs (AMD EPYC).", "HSE06 single point with band energies (10 atoms, 3×3×3 k-mesh, bands at 1 k-point): 8 s on 16 vCPUs (AMD EPYC).", "HSE06+SOC single point with band energies (10 atoms, 3×3×3 k-mesh, bands at 1 k-point): 39 s on 16 vCPUs (AMD EPYC).", "Together these used 15 vCPU-minutes."]}}